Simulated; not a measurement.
{"formula": "BaCu3InS4", "space_group": "Ama2", "property": "large polarons", "method": {"name": "r²SCAN, by Fröhlich's model and Feynman's solution of it, from the band masses, the Born charges and the vibrations at Γ", "program": "dft", "known_error": "In our tests on six simple semiconductors and halides, the electrons' coupling lay within 20% of the value that follows from measurements in five (listed by Devreese, arXiv:cond-mat/0004497) and was half of it in CuCl (whose measured phonon we took from memory), and holes, edges of d or f bands and compounds of Pb, Bi or Po weren't tested."}, "notes": ["Spin–orbit coupling is left out. Where an edge is made of the levels of In, other than s levels, it can change that carrier's mass severalfold, and the other values change with the mass.", "Masses are in electron masses, at the polar phonons' energy from each band edge, and α is the Fröhlich coupling. The model leaves out short-range forces, which can trap a carrier whatever its α.", "Here k is in the reciprocal vectors of the cell that is given.", "The remaining notes are on the crystal's structure and ground state.", "r²SCAN puts Cu's and Ag's filled d levels too high, so such a compound's gap is typically 0.6 to 1.1 eV too narrow, and can close."], "caution": "Some of these results are doubtful; see the notes after them.", "values": {"electron_frohlich_coupling": null, "electron_polaron_binding_meV": null, "electron_polaron_mass_m_e": null, "hole_frohlich_coupling": null, "hole_polaron_binding_meV": null, "hole_polaron_mass_m_e": null, "mean_longitudinal_polar_phonon_meV": null}, "structure": {"cell": {"a": 10.557, "b": 10.763, "c": 6.684}, "sites": [["Ba", "4a", 0, 0, 0], ["Cu", "4b", 0.25, 0.1126, 0.2976], ["Cu", "8c", 0.1234, 0.2136, 0.5879], ["In", "4b", 0.25, 0.3653, 0.0888], ["S", "4b", 0.25, 0.0754, 0.7508], ["S", "4b", 0.25, 0.4056, 0.7296], ["S", "8c", 0.0738, 0.248, 0.2547]], "relaxed_in": "r²SCAN", "starting_structure": "a calculated one from the Open Quantum Materials Database"}, "ground_state": {"method": "r²SCAN", "program": "dft", "energy_above_hull_meV_per_atom": 12, "magnetic_order": "none"}, "notes_on_the_results": {"notes": ["A polar vibration is so soft that the coupling depends on small errors in the forces. The lowest polar one lies at 14 cm⁻¹, and its kinetic energy is 89% Cu. Adding (2.5 meV)² to the square of each vibration's energy changes the coupling by more than our limit of 8%.", "ε∞ is 7.15 and ε₀ is 13.2, and 1/ε∞ − 1/ε₀, as a mean over directions, is 0.0640. The longitudinal polar modes that screen most lie between 10 and 41 meV. One mean stands for them only roughly. Of all this, only ε∞ counts as a value.", "Electrons, at Γ: the conductivity mass is 0.25, and α uses ⟨√m⟩² = 0.25. Summed over the polar modes, α is 0.88, and with a mean phonon of 21 meV the length √(ħ/2mω) is 26.6 Å. The polaron is bound by 18.9 meV, and its mass is 0.29. None of these numbers for the electrons counts as a value, since they rest on that soft vibration.", "Holes, at the zone-boundary point k = (0, 1, 0): the conductivity mass is 0.99, and α uses ⟨√m⟩² = 1.5. Summed over the polar modes, α is 2.04, and with a mean phonon of 22 meV the length √(ħ/2mω) is 10.8 Å. The polaron is bound by 46.2 meV, and its mass is 2.0. With the band's anisotropy, the coupling is taken to add to the polaron's mass as α = 3.23 would in a round band. By direction and band, the masses run from about 0.38 to 4.3 or more, so one mass stands for them only roughly. None of these numbers for the holes counts as a value, since they rest on that soft vibration.", "The lowest vibration at Γ, at 14 cm⁻¹, is too near zero to tell whether the crystal would distort.", "The stiffness against its softest strain is too small, or too uncertain, to tell whether the structure is mechanically stable.", "With so narrow a calculated gap, ε∞ and a light band's mass can be far off, and the polarons' values with them."]}, "run_times": {"this_property": ["r²SCAN DFPT Γ-point phonons, permittivity and Born charges with their ground state (18 atoms, 75 k-points, further k-points of its own for the field's response): 4.4 min on 16 vCPUs (AMD EPYC).", "r²SCAN DFPT Γ-point phonons with their ground state (18 atoms, 256 k-points): 5.2 min on 16 vCPUs (AMD EPYC).", "r²SCAN single point with band energies, 2 runs (18 atoms, 32 k-points, bands at 56 k-points): 19 to 21 s each on 16 vCPUs (AMD EPYC).", "Together these used 2.7 vCPU-hours."]}}